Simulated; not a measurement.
{"formula": "La3ZnIn2", "space_group": "P-3m1", "property": "electric field gradients and quadrupole couplings", "method": {"name": "r²SCAN", "program": "dft", "known_error": "In our tests on 74 crystals, 83 quadrupole couplings of various elements lay typically 10% from the measured ones, and within 25% four times in five, though small ones can be far off."}, "notes": ["The gradients are for atoms at rest. Vzz is the tensor's principal value of largest size. A coupling is the size of eQVzz/h, for the isotope's tabulated quadrupole moment Q (Stone, IAEA, INDC(NDS)-0833, 2021). A site's number counts its element's sites in the structure's order.", "Spin–orbit coupling is left out, which can move the gradients at and beside In. In our tests it moved some heavy elements' by next to nothing, and Bi's in Bi₂Se₃ by over half.", "At La1, La2, La3 and Zn, a coarser mesh of k-points may change the gradient by up to a quarter, or by 0.04 × 10²¹ V/m² where it is small."], "caution": "The crystal's structure or ground state is in some doubt; see the notes after the results.", "structure": {"cell": {"a": 5.525, "c": 13.549}, "sites": [["La", "2c", 0, 0, 0.2442], ["La", "2d", "1/3", "2/3", 0.083], ["La", "2d", "1/3", "2/3", 0.5897], ["Zn", "2d", "1/3", "2/3", 0.8352], ["In", "1a", 0, 0, 0], ["In", "1b", 0, 0, 0.5], ["In", "2d", "1/3", "2/3", 0.3313]], "relaxed_in": "r²SCAN", "starting_structure": "a calculated one from the Alexandria database"}, "values": {"sites": {"La1": {"Vzz_1e21_V_per_m2": -2.04, "asymmetry": 0.0, "isotope": "139La", "quadrupole_coupling_size_MHz": 10.2, "highest_NQR_line_MHz": 2.18}, "La2": {"Vzz_1e21_V_per_m2": 1.46, "asymmetry": 0.0, "isotope": "139La", "quadrupole_coupling_size_MHz": 7.25, "highest_NQR_line_MHz": 1.55}, "La3": {"Vzz_1e21_V_per_m2": 0.64, "asymmetry": 0.0, "isotope": "139La", "quadrupole_coupling_size_MHz": 3.18, "highest_NQR_line_MHz": 0.682}, "Zn": {"Vzz_1e21_V_per_m2": 0.49, "asymmetry": 0.0, "isotope": "67Zn", "quadrupole_coupling_size_MHz": 1.44, "highest_NQR_line_MHz": 0.431}, "In1": {"Vzz_1e21_V_per_m2": -1.25, "asymmetry": 0.0, "Vzz_axis": "along c (towards a neighbouring La)", "isotope": "115In", "quadrupole_coupling_size_MHz": 23.3, "highest_NQR_line_MHz": 3.88}, "In2": {"Vzz_1e21_V_per_m2": -2.05, "asymmetry": 0.0, "Vzz_axis": "along c (towards a neighbouring La)", "isotope": "115In", "quadrupole_coupling_size_MHz": 38.3, "highest_NQR_line_MHz": 6.39}, "In3": {"Vzz_1e21_V_per_m2": 1.38, "asymmetry": 0.0, "Vzz_axis": "along c (towards a neighbouring La)", "isotope": "115In", "quadrupole_coupling_size_MHz": 25.8, "highest_NQR_line_MHz": 4.31}}}, "ground_state": {"method": "r²SCAN", "program": "dft", "energy_above_hull_meV_per_atom": 30, "magnetic_order": "none"}, "notes_on_the_results": {"notes": ["By Löwdin's projections, In1's p orbital along the axis of Vzz holds 0.86 electrons, and the two across it 0.85 each on average; In2's p orbital along the axis of Vzz holds 0.73 electrons, and the two across it 0.70 each on average; In3's p orbital along the axis of Vzz holds 0.78 electrons, and the two across it 0.79 each on average. These counts move charge from anions to cations, so they compare only between sites with like neighbours, and to about 0.03 electron. In our tests an imbalance of under 0.2 electron followed the gradient poorly.", "The remaining notes are on the crystal's structure and ground state.", "Another structure of this formula, one from Alexandria in space group P4/mmm, lies 14 meV per atom below the crystal."]}, "run_times": {"this_property": ["r²SCAN single point with electric field gradients (12 atoms, 576 k-points): 12 s on 16 vCPUs (AMD EPYC).", "r²SCAN single point with electric field gradients (12 atoms, 243 k-points): 26 s on 4 vCPUs (AMD EPYC).", "r²SCAN single point (12 atoms, 243 k-points): 34 s on 4 vCPUs (AMD EPYC).", "Together these used 7.2 vCPU-minutes."]}}